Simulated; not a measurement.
{"material": "P4/mbm Hf₃Ge₂(100) on Pm-3m CoAl(110)", "family": "joints between two conductors", "design": {"substrate": "CoAl", "film": "Hf3Ge2", "fit": 1}, "method": "One abrupt interface between two stoichiometric slabs in vacuum, at 0 K, with the film strained to the substrate. Indices are on the axes of each space group's standard setting. Each crystal was relaxed beforehand in r²SCAN+rVV10 in VASP. The learned potential PET-MAD ranked its faces and endings, and with D3 chose the arrangement, and but for magnetic metals and some other magnets set the film's thinning and inner displacements and each slab's far face, which DFT holds as they are. r²SCAN+rVV10 in our DFT code (PAW, 480 eV, dipole correction) relaxed up to 6 Å on each side of the interface, and the same atoms of each slab alone, for up to three pairs of endings. The values are those of the pair with the highest work of separation less the cost of its two cuts, which is the potential's less what the bare slabs gain in DFT.", "check_against_measurements": {"summary": "The works were compared with published values for 30 pairs. The 6 pairs of solid elements, whose values rest on estimated surface energies, were 0.27 J/m² off (root mean square), but the 24 of a metal on a carbide, nitride or boride, mostly measured as liquid drops and then raised by 28% (the median by which the solid metals' calculated surface energies exceed their liquids' measured surface tensions), were 1.3 J/m² too high on average, and their differences hardly beat predicting none (1.15 against 1.26 J/m²). The work functions of 41 faces, nearly all of elements, were 0.31 eV off, and 0.11 eV too low on average. Works between other compounds, and the distance, are unchecked. About a fifth of the library was added after this comparison: most of its magnets, ordered alloys and semimetals, every crystal of over 24 atoms, and those with Pr, Nd or a noble gas.", "properties": {"work of separation": {"bar": "missed, with an error in a change of 1.18 J/m², against a bar of 0.45 and 1.44 for predicting no change", "least_change_taken_as_resolved": "1.45 J/m²"}, "contact potential": {"bar": "missed, with an error in a change of 0.41 eV, against a bar of 0.30 and 0.82 for predicting no change", "least_change_taken_as_resolved": "0.45 eV"}}}, "warnings": ["Nothing tests how far the two crystals would react in time, or whether this interface could be grown. Other faces, endings or oxygen contents can give very different values."], "substrate": {"formula": "CoAl", "space_group": "Pm-3m", "lattice_lengths_A": [2.817, 2.817, 2.817], "face": "(110)", "cells_in_the_ending": 1, "outer_planes_before_relaxing": "CoAl, CoAl at 2.0 Å", "on_the_relaxed_bare_face": "each element's outermost atom lies at a depth of 0.0 Å for Al and 0.2 Å for Co", "bare_work_function_eV": 4.99}, "film": {"formula": "Hf3Ge2", "space_group": "P4/mbm", "lattice_lengths_A": [7.088, 7.088, 3.684], "face": "(100)", "cells_in_the_ending": 1, "outer_planes_before_relaxing": "Hf, HfGe at 1.1 Å, HfGe at 2.5 Å", "on_the_relaxed_bare_face": "each element's outermost atom lies at a depth of 0.0 Å for Hf and 0.7 Å for Ge", "note": "The lattice lengths are the unstrained crystal's, and the bare levels the strained film's.", "bare_work_function_eV": 3.4}, "fit": "4 cells of Hf₃Ge₂(100) on 9 of CoAl(110), with [010] along [1-1-2], in 101.0 Å² and 188 atoms; the film is strained by −0.7% and −2.7% in the plane and +1.2% along its normal", "values": {"work_of_separation_J_per_m2": 3.09, "shortest_distance_across_A": 2.29, "contact_potential_eV": -1.6}, "standard_errors": {}, "definitions": {"work_of_separation_J_per_m2": "The energy to part the interface into two relaxed slabs, with the film still strained.", "shortest_distance_across_A": "The shortest distance between an atom of the substrate and one of the film.", "contact_potential_eV": "The film's work function less the substrate's, on the bare faces that join."}, "search": ["the learned potential PET-MAD, with D3's dispersion, relaxed 32 placings of 2 pairs of endings, and has a work of separation of 3.34 J/m² for this one", "CoAl ends, before relaxing and in one cell of its face, in CoAl, CoAl at 2.0 Å", "Hf₃Ge₂ ends, before relaxing and in one cell of its face, in Hf, HfGe at 1.1 Å, HfGe at 2.5 Å"], "other_endings": ["in the same DFT with Hf₃Ge₂ ending in HfGe, HfGe at 1.6 Å, Hf at 2.6 Å, which ranks 0.21 J/m² behind: contact potential −0.86 eV and work of separation 2.87 J/m², with a bare work function of 4.13 eV for Hf₃Ge₂ and Ge–Co nearest across (its joined cell's furthest atom, of Co, moved 0.28 Å)"], "bonding": "shortest distance across 2.29 Å (Hf–Co, the film's atom first); contacts within 1.17 times their covalent radii and 0.7 Å of both atoms' shortest: Hf–Co 9.9 per nm² at 2.29–3.23 Å, Ge–Co 2.0 per nm² at 2.51–2.62 Å, Hf–Al 11.9 per nm² at 2.54–3.24 Å, Ge–Al 2.0 per nm² at 2.68–2.72 Å", "structure": {"cell_A": [[-5.633, 3.983, 0.0], [-8.45, -11.949, 0.0], [0.0, 0.0, 38.4]], "symbols": "Co Al Co Al Co Al Co Al Co Al Co Al Co Al Co Al Co Al Co Al Co Al Co Al Co Al Co Al Co Al Co Al Co Al Co Al Co Al Co Al Co Al Co Al Co Al Co Al Co Al Co Al Co Al Co Al Co Al Co Al Co Al Co Al Co Al Co Al Co Al Co Al Co Al Co Al Co Al Co Al Co Al Co Al Co Al Co Al Co Al Co Al Co Al Co Al Co Al Co Al Co Al Co Al Co Al Co Al Ge Hf Hf Ge Hf Ge Hf Hf Ge Hf Ge Hf Hf Ge Hf Ge Hf Hf Ge Hf Ge Hf Hf Ge Hf Ge Hf Hf Ge Hf Ge Hf Hf Ge Hf Ge Hf Hf Ge Hf Ge Hf Hf Ge Hf Ge Hf Hf Ge Hf Ge Hf Hf Ge Hf Ge Hf Hf Ge Hf Ge Hf Hf Ge Hf Ge Hf Hf Ge Hf Ge Hf Hf Ge Hf Ge Hf Hf Ge Hf", "substrate_atoms": 108, "positions_from_the_learned_potential_A": [[-11.27, -5.97, 6.75], [-9.86, -7.96, 6.59], [-11.27, -7.97, 8.68], [-9.86, -5.98, 8.64], [-11.27, -5.97, 10.64], [-9.86, -7.97, 10.63], [-11.27, -7.97, 12.61], [-9.86, -5.98, 12.61], [-11.3, -5.98, 14.56], [-9.83, -7.96, 14.6], [-11.31, -7.94, 16.41], [-9.81, -5.95, 16.43], [-8.45, -5.97, 6.75], [-7.04, -7.96, 6.59], [-8.45, -7.97, 8.68], [-7.04, -5.98, 8.64], [-8.45, -5.97, 10.64], [-7.04, -7.97, 10.63], [-8.44, -7.96, 12.62], [-7.03, -5.98, 12.61], [-8.41, -5.98, 14.56], [-7.06, -7.96, 14.69], [-8.54, -7.96, 16.81], [-7.06, -6.01, 16.76], [-8.45, -1.99, 6.75], [-7.04, -3.98, 6.59], [-8.45, -3.98, 8.68], [-7.04, -1.99, 8.64], [-8.45, -1.99, 10.64], [-7.04, -3.98, 10.63], [-8.45, -3.98, 12.61], [-7.03, -1.99, 12.62], [-8.48, -1.99, 14.56], [-6.96, -3.99, 14.55], [-8.43, -4.0, 16.27], [-7.1, -2.07, 16.49], [-5.63, -5.97, 6.75], [-9.86, -3.98, 6.59], [-11.27, -3.98, 8.68], [-9.86, -1.99, 8.64], [-5.63, -5.97, 10.64], [-9.86, -3.98, 10.63], [-5.65, -7.97, 12.61], [-4.24, -5.97, 12.62], [-5.65, -5.99, 14.63], [-9.93, -3.99, 14.54], [-11.21, -4.04, 16.72], [-4.25, -5.96, 16.61], [-5.63, -1.99, 6.75], [-4.22, -3.98, 6.59], [-5.63, -3.98, 8.68], [-4.22, -1.99, 8.64], [-5.63, -1.99, 10.64], [-4.23, -3.98, 10.63], [-5.61, -3.98, 12.62], [-4.22, -1.99, 12.63], [-5.6, -1.98, 14.62], [-4.23, -3.98, 14.71], [-5.69, -4.02, 16.72], [-4.24, -1.98, 16.84], [-5.63, 1.99, 6.75], [-4.22, 0.0, 6.59], [-5.63, -0.0, 8.68], [-4.22, 1.99, 8.64], [-5.63, 1.99, 10.64], [-4.23, -0.0, 10.63], [-5.64, 0.0, 12.62], [-4.23, 1.99, 12.6], [-5.68, 1.99, 14.52], [-4.16, -0.02, 14.58], [-5.59, 0.01, 16.44], [-4.15, 1.98, 16.25], [-2.82, -1.99, 6.75], [-7.04, 0.0, 6.59], [-8.45, -0.0, 8.68], [-7.04, 1.99, 8.64], [-2.82, -1.99, 10.64], [-7.04, -0.0, 10.63], [-2.83, -3.99, 12.63], [-1.43, -1.99, 12.62], [-2.81, -2.0, 14.67], [-7.08, -0.01, 14.62], [-8.44, -0.02, 16.75], [-7.01, 2.0, 16.67], [-11.27, -9.96, 6.75], [-1.41, 0.0, 6.59], [-2.82, -0.0, 8.68], [-9.86, -9.96, 8.64], [-11.27, -9.96, 10.64], [-1.41, -0.0, 10.63], [-2.8, -0.0, 12.62], [-9.84, -9.96, 12.59], [-11.2, -9.96, 14.5], [-1.4, 0.0, 14.73], [-2.82, 0.03, 16.83], [-9.92, -9.92, 16.73], [-8.45, -9.96, 6.75], [-12.67, -7.96, 6.59], [-5.63, 3.98, 8.68], [-12.67, -5.98, 8.64], [-8.45, -9.96, 10.64], [-12.67, -7.97, 10.63], [-0.02, -0.0, 12.62], [-7.06, -9.96, 12.61], [-8.47, -9.94, 14.61], [-12.74, -7.94, 14.57], [-14.01, -7.95, 16.8], [-7.12, -9.9, 16.62], [-1.27, -0.14, 31.81], [-3.86, -0.56, 31.38], [-6.84, 1.56, 30.37], [-4.06, 1.83, 30.17], [-1.97, 0.35, 29.13], [-5.5, 2.85, 28.24], [-4.87, 0.16, 27.99], [-2.04, -1.84, 26.79], [-2.69, 0.86, 26.52], [-4.78, 2.34, 25.59], [-1.23, -0.17, 24.65], [-3.99, -0.46, 24.38], [-6.82, 1.53, 23.22], [-4.06, 1.84, 22.99], [-1.98, 0.37, 22.0], [-5.58, 2.89, 21.11], [-4.82, 0.16, 20.95], [-2.23, -1.73, 19.46], [-2.69, 0.89, 19.25], [-4.87, 2.28, 18.67], [-3.39, -3.13, 31.81], [-5.97, -3.54, 31.38], [-8.96, -1.43, 30.37], [-6.17, -1.16, 30.17], [-4.08, -2.64, 29.13], [-7.62, -0.14, 28.24], [-6.98, -2.83, 27.99], [-4.15, -4.82, 26.79], [-4.8, -2.13, 26.52], [-6.89, -0.65, 25.59], [-3.34, -3.16, 24.65], [-6.1, -3.45, 24.38], [-8.93, -1.46, 23.18], [-6.18, -1.17, 22.98], [-4.1, -2.67, 22.03], [-7.65, -0.07, 21.06], [-7.02, -2.82, 20.86], [-4.06, -4.75, 19.33], [-4.87, -2.18, 19.48], [-6.62, -0.35, 18.56], [-5.5, -6.12, 31.81], [-8.08, -6.53, 31.38], [-11.07, -4.42, 30.37], [-8.29, -4.15, 30.17], [-6.19, -5.62, 29.13], [-9.73, -3.12, 28.24], [-9.09, -5.81, 27.99], [-6.27, -7.81, 26.79], [-6.91, -5.11, 26.52], [-9.0, -3.64, 25.59], [-5.46, -6.15, 24.65], [-8.21, -6.44, 24.38], [-11.03, -4.44, 23.18], [-8.28, -4.16, 22.94], [-6.17, -5.62, 21.98], [-9.81, -3.1, 20.95], [-9.04, -5.85, 20.84], [-6.36, -7.83, 19.26], [-6.76, -5.08, 19.31], [-9.02, -3.88, 18.48], [-7.61, -9.1, 31.81], [-10.19, -9.52, 31.38], [-13.18, -7.41, 30.37], [-10.4, -7.13, 30.17], [-8.3, -8.61, 29.13], [-11.84, -6.11, 28.24], [-11.2, -8.8, 27.99], [-8.38, -10.8, 26.79], [-9.03, -8.1, 26.52], [-11.11, -6.63, 25.59], [-7.57, -9.13, 24.65], [-10.32, -9.42, 24.38], [-13.14, -7.42, 23.21], [-10.38, -7.14, 22.95], [-8.28, -8.61, 21.98], [-11.87, -6.08, 21.03], [-11.2, -8.83, 20.89], [-8.44, -10.79, 19.42], [-8.99, -8.16, 19.3], [-11.14, -6.89, 18.58]], "relaxed_positions_A": [[-11.27, -5.97, 6.75], [-9.86, -7.96, 6.59], [-11.27, -7.97, 8.68], [-9.86, -5.98, 8.64], [-11.27, -5.97, 10.64], [-9.86, -7.97, 10.63], [-11.27, -7.97, 12.62], [-9.86, -5.98, 12.62], [-11.3, -5.97, 14.58], [-9.84, -7.96, 14.63], [-11.34, -7.93, 16.45], [-9.83, -5.94, 16.48], [-8.45, -5.97, 6.75], [-7.04, -7.96, 6.59], [-8.45, -7.97, 8.68], [-7.04, -5.98, 8.64], [-8.45, -5.97, 10.64], [-7.04, -7.97, 10.63], [-8.44, -7.96, 12.64], [-7.04, -5.98, 12.62], [-8.42, -5.99, 14.58], [-7.07, -7.97, 14.71], [-8.54, -7.95, 16.86], [-7.07, -6.0, 16.82], [-8.45, -1.99, 6.75], [-7.04, -3.98, 6.59], [-8.45, -3.98, 8.68], [-7.04, -1.99, 8.64], [-8.45, -1.99, 10.64], [-7.04, -3.98, 10.63], [-8.45, -3.98, 12.63], [-7.04, -1.98, 12.63], [-8.49, -1.98, 14.58], [-6.96, -3.98, 14.57], [-8.44, -4.01, 16.3], [-7.13, -2.06, 16.54], [-5.63, -5.97, 6.75], [-9.86, -3.98, 6.59], [-11.27, -3.98, 8.68], [-9.86, -1.99, 8.64], [-5.63, -5.97, 10.64], [-9.86, -3.98, 10.63], [-5.66, -7.97, 12.62], [-4.24, -5.97, 12.63], [-5.66, -5.99, 14.66], [-9.93, -3.98, 14.56], [-11.21, -4.01, 16.73], [-4.26, -5.96, 16.65], [-5.63, -1.99, 6.75], [-4.22, -3.98, 6.59], [-5.63, -3.98, 8.68], [-4.22, -1.99, 8.64], [-5.63, -1.99, 10.64], [-4.23, -3.98, 10.63], [-5.62, -3.98, 12.63], [-4.22, -1.99, 12.64], [-5.61, -1.98, 14.64], [-4.24, -3.97, 14.74], [-5.71, -3.99, 16.77], [-4.24, -1.97, 16.9], [-5.63, 1.99, 6.75], [-4.22, 0.0, 6.59], [-5.63, -0.0, 8.68], [-4.22, 1.99, 8.64], [-5.63, 1.99, 10.64], [-4.23, -0.0, 10.63], [-5.64, 0.0, 12.63], [-4.23, 1.99, 12.6], [-5.68, 2.0, 14.53], [-4.17, -0.02, 14.59], [-5.59, -0.0, 16.46], [-4.18, 1.98, 16.26], [-2.82, -1.99, 6.75], [-7.04, 0.0, 6.59], [-8.45, -0.0, 8.68], [-7.04, 1.99, 8.64], [-2.82, -1.99, 10.64], [-7.04, -0.0, 10.63], [-2.83, -3.98, 12.65], [-1.44, -1.99, 12.62], [-2.83, -1.99, 14.7], [-7.09, 0.0, 14.64], [-8.45, -0.01, 16.8], [-6.99, 1.99, 16.71], [-11.27, -9.96, 6.75], [-1.41, 0.0, 6.59], [-2.82, -0.0, 8.68], [-9.86, -9.96, 8.64], [-11.27, -9.96, 10.64], [-1.41, -0.0, 10.63], [-2.8, -0.0, 12.63], [-9.84, -9.96, 12.6], [-11.21, -9.96, 14.52], [-1.41, 0.01, 14.73], [-2.82, 0.03, 16.8], [-9.94, -9.9, 16.74], [-8.45, -9.96, 6.75], [-12.67, -7.96, 6.59], [-5.63, 3.98, 8.68], [-12.67, -5.98, 8.64], [-8.45, -9.96, 10.64], [-12.67, -7.97, 10.63], [-0.02, -0.0, 12.62], [-7.06, -9.96, 12.62], [-8.47, -9.94, 14.65], [-12.73, -7.94, 14.58], [-14.05, -7.94, 16.78], [-7.11, -9.89, 16.69], [-1.24, -0.15, 31.89], [-3.82, -0.57, 31.45], [-6.8, 1.55, 30.45], [-4.02, 1.82, 30.25], [-1.93, 0.34, 29.2], [-5.47, 2.84, 28.31], [-4.83, 0.15, 28.06], [-2.0, -1.85, 26.86], [-2.65, 0.85, 26.6], [-4.74, 2.33, 25.66], [-1.19, -0.18, 24.72], [-3.95, -0.47, 24.45], [-6.78, 1.53, 23.27], [-4.02, 1.83, 23.05], [-1.95, 0.35, 22.06], [-5.52, 2.89, 21.15], [-4.8, 0.16, 21.0], [-2.14, -1.77, 19.54], [-2.7, 0.84, 19.28], [-4.78, 2.32, 18.7], [-3.35, -3.14, 31.89], [-5.93, -3.55, 31.45], [-8.92, -1.44, 30.45], [-6.14, -1.17, 30.25], [-4.04, -2.65, 29.2], [-7.58, -0.15, 28.31], [-6.94, -2.84, 28.06], [-4.12, -4.84, 26.86], [-4.76, -2.14, 26.6], [-6.85, -0.66, 25.66], [-3.31, -3.17, 24.72], [-6.06, -3.46, 24.45], [-8.89, -1.47, 23.24], [-6.14, -1.17, 23.03], [-4.06, -2.68, 22.1], [-7.61, -0.1, 21.11], [-6.95, -2.84, 20.88], [-4.02, -4.79, 19.41], [-4.77, -2.17, 19.51], [-6.56, -0.37, 18.6], [-5.46, -6.13, 31.89], [-8.04, -6.54, 31.45], [-11.03, -4.43, 30.45], [-8.25, -4.16, 30.25], [-6.15, -5.64, 29.2], [-9.69, -3.13, 28.31], [-9.05, -5.82, 28.06], [-6.23, -7.82, 26.86], [-6.88, -5.12, 26.6], [-8.96, -3.65, 25.66], [-5.42, -6.16, 24.72], [-8.17, -6.45, 24.45], [-11.0, -4.45, 23.24], [-8.24, -4.16, 22.99], [-6.12, -5.62, 22.06], [-9.75, -3.12, 21.03], [-9.02, -5.84, 20.87], [-6.26, -7.9, 19.31], [-6.73, -5.15, 19.38], [-8.93, -3.86, 18.53], [-7.57, -9.11, 31.89], [-10.16, -9.53, 31.45], [-13.14, -7.42, 30.45], [-10.36, -7.14, 30.25], [-8.27, -8.62, 29.2], [-11.8, -6.12, 28.31], [-11.17, -8.81, 28.06], [-8.34, -10.81, 26.86], [-8.99, -8.11, 26.6], [-11.08, -6.64, 25.66], [-7.53, -9.14, 24.72], [-10.29, -9.43, 24.45], [-13.12, -7.42, 23.26], [-10.35, -7.15, 23.0], [-8.25, -8.6, 22.05], [-11.83, -6.11, 21.09], [-11.16, -8.86, 20.92], [-8.41, -10.78, 19.46], [-8.91, -8.13, 19.34], [-11.12, -6.96, 18.63]], "largest_force_eV_per_A": 0.031}, "run_times": ["structure search with the learned potential PET-MAD and D3 (188 atoms): 273 s on 16 vCPUs (Intel Xeon).", "r²SCAN+rVV10 relaxation of a slab in our DFT code, 5 runs (80 to 188 atoms): 49 to 680 s each on 16 vCPUs (AMD EPYC, Intel Xeon).", "r²SCAN+rVV10 single point of a slab in our DFT code, 5 runs (80 to 188 atoms): 45 to 823 s each on 16 vCPUs (AMD EPYC)."]}